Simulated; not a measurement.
{"step": "Al(EtCp)Cl2* → AlCl2* + (EtCp)*", "abbreviations": {"EtCp": "ethylcyclopentadienyl, C7H9"}, "face": "NiAl(110)", "about": "Part of a network of reactions for the thermal atomic layer deposition of NiAl on itself. The slab was cut from the crystal at rev-vdW-DF2's lattice (a = 2.881 Å), and is 6.2 Å thick, with its lowest 50% of atoms held and Al and Ni outermost. In rev-vdW-DF2 it had the lowest surface energy of 8 endings of 5 low-index faces that aren't polar, each in its smallest cell, at chemical potentials midway between those of the film's equilibria with its two neighbouring solids. In rev-vdW-DF2's tests of this slab with Cl, CO and an adatom, a finer k-mesh than the energies' moved an energy of adsorption by up to 0.02 eV (1.2%), a wider cell (where the site was the same) by 0.01 eV (1.1%), and more held layers by 0.04 eV (2.9%), where the percentages are of those energies' mean size.", "method": "Plane-wave PAW DFT in our DFT code. rev-vdW-DF2 made the structures and vibrations, from starts that learned potentials proposed, and r²SCAN+rVV10, optB88-vdW and RPBE are single points on those structures. optB88-vdW is close kin to rev-vdW-DF2, so their agreement shows little, and RPBE has no dispersion, so it binds large fragments too weakly. A star marks what is adsorbed. Each fragment is alone in its cell on a clean face, where a film that grows is crowded and rough. Energies are electronic, with no zero-point energy unless they say so. The slab is Al56Ni56, with its lowest 56 atoms held, in a cell of 1.64 nm² by 25 Å, with a dipole correction. Its k-mesh is 2×2 shifted for structures and 3×3 for energies, which are extrapolated from a Gaussian smearing of 0.2 eV. Each energy had a search for lower electronic states. rev-vdW-DF2's also tested for a magnet, and the other methods have spin only where it found one. Wavenumbers are with the slab held still, so by the reduced mass the stretch of a bond to one of its atoms is too low, by up to about half where that atom is much the lighter. Reactants and products are each at their lowest found, and apart, from runs that aren't among those timed here. Free molecules and solids were relaxed in rev-vdW-DF2 too, in cells and meshes of their own, and each method has one cutoff for them and the slab. Atoms count as bonded within 1.22 times the sum of their covalent radii plus 0.1 Å, and hollows of different stacking aren't told apart.", "search": "The learned potential PET-MAD began 32 scans, and refined the lowest, which it also tried at 24 other places. Another learned potential climbed from 32 copies of the lowest tops. DFT tried 4 of the lowest paths, and a lower one may exist. Moves between sites and conformers are taken to be faster than the step. One calculator jumped between all these structures, which is the likely cause of any warning on its trajectory's energy.", "known_errors": ["Against 15 barriers of small molecules on Ru, Rh, Ir and NiAl, derived from measurements (three are those of functionals that match molecular beams, one of them RPBE), the mean absolute error was 0.41 eV (46% of the mean size) in rev-vdW-DF2, 0.50 (55%) in r²SCAN+rVV10, 0.35 (39%) in optB88-vdW and 0.16 (18%) in RPBE. On average rev-vdW-DF2 put the 7 from the gas 0.56 eV (77%) too low, the 5 splittings on the surface 0.29 eV (31%) too low and the 3 recombinations 0.28 eV (22%) too high. In rev-vdW-DF2, 29 differences between them of over 0.2 eV (0.87 on average) were 58% off, and 86% had the right sign. So rev-vdW-DF2 missed our pass mark (0.2 eV and 25%, with differences under 50% off and 85% right in sign). RPBE met it. Trends between faces are barely tested. No measured case had a halogen, a precursor or a large ligand, or was on Mo or a silicide.", "In all 26 whole reactions that were checked against tabulated enthalpies (of metal halides, carbonyls and RuO₄), all four methods put the way from the gaseous precursor to the film too far uphill, by a mean 1.6 to 1.9 eV a molecule (47% to 57% of the mean size). Their spread doesn't show this error, and how it's shared among the steps is unknown.", "A random 162 steps were searched again on PET-MAD alone, about three times as hard and from another seed. In rev-vdW-DF2 its top was over 0.1 eV lower (about 14% of a typical barrier) in 24, and that much higher in 11. Only 10 of the lower ones were converged saddles that lead to the products, and those were at most 0.5 eV lower.", "As a test of the program alone, VASP made r²SCAN+rVV10 single points on the same structures for 1099 steps of smaller fragments without spin. Its barriers differed from our DFT code's by a mean 0.004 eV (0.6% of their mean size), and by at most 0.03."], "outcome": "The top is a saddle that was converged on DFT's forces, with a negative curvature along its mode. DFT relaxations from its two sides gave the structures before and after it. Those could stop at 0.05 eV/Å, so either may be a shelf and no true minimum. The Al–C distance is already 2.62 Å in the minimum before this saddle, which is past what counts as a bond. DFT also followed that first stretch, and its top lies 0.02 eV lower in rev-vdW-DF2, though that is no converged saddle.", "top_above_the_reactants_eV": {"rev-vdW-DF2": 0.34, "r²SCAN+rVV10": 0.19, "optB88-vdW": 0.51, "RPBE": 0.51, "range": "0.32 eV, 83% of their mean size (0.32 eV without RPBE)"}, "top_above_the_free_molecule_eV": {"rev-vdW-DF2": -1.39, "r²SCAN+rVV10": -1.57, "optB88-vdW": -1.34, "RPBE": 0.33, "range": "1.90 eV, 164% of their mean size (0.23 eV without RPBE)", "signs": "differ, but only by RPBE's"}, "reaction_energy_eV": {"rev-vdW-DF2": 0.05, "r²SCAN+rVV10": -0.18, "optB88-vdW": 0.27, "RPBE": 0.22, "range": "0.45 eV, 250% of their mean size (0.45 eV without RPBE)", "signs": "differ"}, "rates": {"about": "By transition-state theory, at kT/h over the highest in free energy of the top and the two sides, with no tunnelling, diffusion or count of equivalent paths. Where two fragments meet, a constant is per site, and is to be multiplied by both coverages. The adsorbate's atoms vibrate harmonically on a rigid slab, with imaginary modes and those under 50 cm⁻¹ raised to that, which understates the entropy of what is loosely bound.", "°C": [200, 300, 400], "forward": {"rev-vdW-DF2_zero_point_change_to_the_top_eV": -0.03, "rev-vdW-DF2_prefactor_over_the_top_at_300_°C_per_s": "2.2e+12", "log10_rate_constant_per_s": {"rev-vdW-DF2": [9.0, 9.6, 10.0], "r²SCAN+rVV10": [10.7, 11.0, 11.2], "optB88-vdW": [7.2, 8.1, 8.7], "RPBE": [7.2, 8.1, 8.8], "range": [3.5, 2.9, 2.5], "range_without_RPBE": [3.5, 2.9, 2.5]}}, "backward": {"rev-vdW-DF2_zero_point_change_to_the_top_eV": 0.01, "rev-vdW-DF2_prefactor_over_the_top_at_300_°C_per_s": "2.8e+12", "log10_rate_constant_per_s": {"rev-vdW-DF2": [9.2, 9.7, 10.1], "r²SCAN+rVV10": [8.4, 9.1, 9.6], "optB88-vdW": [9.7, 10.2, 10.5], "RPBE": [9.2, 9.8, 10.2], "range": [1.3, 1.1, 0.9], "range_without_RPBE": [1.3, 1.1, 0.9]}}, "from_the_gas": {"about": "Of an ideal gas that is trapped at every collision, and then either leaves or takes this step, on 15 sites a nm².", "collisions_per_site_and_s_at_10_Pa": [5800.0, 5300.0, 4900.0], "log10_chance_per_collision": {"rev-vdW-DF2": [0.0, 0.0, 0.0], "r²SCAN+rVV10": [0.0, 0.0, 0.0], "optB88-vdW": [0.0, 0.0, 0.0], "RPBE": [-8.8, -8.1, -7.6], "range": [8.8, 8.1, 7.6], "range_without_RPBE": [0.0, 0.0, 0.0]}}}, "in_rev-vdW-DF2": {"apart": {"Al(EtCp)Cl2*": "Al to 2 Al and 1 Ni; Cl to 1 Al (×2)", "AlCl2*": "Al to 2 Al and 2 Ni; Cl to 1 Al", "(EtCp)*": "C to 1 Al; C to 1 Ni (×2); C to 1 Al and 1 Ni (×2)"}, "along_the_path": {"before": {"eV_against_the_top_on_the_structures_mesh": -0.02, "parting_Al1–C12_Å": 2.62, "bonded": "Al to 2 Al and 2 Ni; C to 1 Al; C to 1 Ni (×2); C to 1 Al and 1 Ni"}, "top": {"eV_against_the_top_on_the_structures_mesh": 0.0, "parting_Al1–C12_Å": 3.02, "bonded": "Al to 2 Al and 2 Ni; C to 1 Al; C to 1 Ni (×2); C to 1 Al and 1 Ni"}, "after": {"eV_against_the_top_on_the_structures_mesh": -0.26, "parting_Al1–C12_Å": 4.79, "bonded": "Al to 2 Al and 2 Ni; C to 1 Al; C to 1 Ni (×2); C to 1 Al and 1 Ni"}}, "at_the_top": {"bonds_to_the_slab_Å": {"Al1–Ni(s)": [2.26, 2.93], "Al1–Al(s)": [3.01, 3.06], "C10–Al(s)": [2.43], "C12–Ni(s)": [2.11], "C14–Ni(s)": [2.19], "C14–Al(s)": [2.49], "C16–Ni(s)": [2.13]}, "own_bonds_Å": {"C2–C6": 1.54, "C6–C9": 1.5, "C9–C10": 1.4, "C10–C12": 1.46, "C12–C14": 1.48, "C9–C16": 1.45, "C14–C16": 1.44, "Al1–Cl18": 2.17, "Al1–Cl19": 2.15}, "bader_charge_e": -0.24, "bader_charges_e": {"Al1": 2.0, "C2": 0.04, "C6": 0.05, "C9": -0.09, "C10": -0.25, "C12": -0.17, "C14": -0.27, "C16": -0.14, "Cl18": -0.81, "Cl19": -0.81}, "work_function_eV": {"clean": 4.87, "with_it": 4.68}, "d_band_centre_of_the_bonded_atoms_when_clean_eV": -1.54, "largest_move_of_a_slab_atom_Å": 0.29, "wavenumbers_cm-1": "4 32 45 63 71 81 92 99 113 119 130 154 214 221 253 266 345 410 453 481 562 589 636 749 767 773 800 825 871 898 956 968 982 1028 1033 1043 1178 1194 1234 1253 1288 1309 1346 1359 1420 1445 1447 1463 2909 2947 2950 2984 2995 3018 3023 3094 3105", "structure_Å": "Al1 0.00 0.00 1.96; C2 -2.99 -5.41 4.56; H3 -2.95 -6.42 4.97; H4 -2.15 -4.83 4.97; H5 -3.93 -4.94 4.89; C6 -2.91 -5.46 3.02; H7 -3.73 -6.08 2.63; H8 -1.97 -5.95 2.71; C9 -2.98 -4.08 2.44; C10 -1.91 -3.18 2.34; H11 -0.89 -3.39 2.65; C12 -2.40 -1.84 2.02; H13 -2.10 -1.02 2.68; C14 -3.87 -1.99 1.87; H15 -4.54 -1.19 2.21; C16 -4.20 -3.37 2.10; H17 -5.19 -3.73 2.40; Cl18 -1.18 1.38 3.14; Cl19 0.95 -1.38 3.30; Al(s) -1.91 1.19 -0.03; Al(s) 0.53 -2.23 -0.07; Ni(s) 0.49 0.32 -0.22; Ni(s) -1.79 -1.33 0.07; Al(s) -1.82 -3.94 0.03; Al(s) -4.29 -0.49 -0.07; Ni(s) -4.39 -3.01 0.01"}}, "notes": ["Whatever has over nine atoms other than H is in a wider cell than the rest. Each energy is taken against its own cell's clean slab.", "No barrier was sought between the gas and its adsorbed state."], "doubts": ["Some of these results are doubtful; see the notes after them."], "notes_on_the_results": {"doubts": ["On a rigid slab the saddle has no imaginary mode, so its lowest one is left out of the rates."]}, "run_times": ["a search for a fragment's poses with the learned potential PET-MAD (131 atoms): 1,099 s on 16 vCPUs (AMD EPYC).", "a search for a step's saddles with the learned potential PET-MAD (131 atoms): 2,229 s on 16 vCPUs (AMD EPYC).", "rev-vdW-DF2 search for a saddle and its ends in our DFT code, with the learned potential PET-MAD choosing the steps, 3 runs (131 atoms): 479 to 1,163 s each on 16 vCPUs (AMD EPYC, Intel Xeon).", "rev-vdW-DF2 relaxation of a slab in our DFT code (112 atoms): 39 s on 16 vCPUs (AMD EPYC).", "rev-vdW-DF2 single point on a slab in our DFT code, with a search for lower electronic states, 3 runs (112 to 131 atoms): 30 to 461 s each on 16 vCPUs (AMD EPYC).", "r²SCAN+rVV10 single point on a slab in our DFT code, with a search for lower electronic states, 2 runs (112 to 131 atoms): 181 to 1,732 s each on 16 vCPUs (AMD EPYC, Intel Xeon).", "optB88-vdW single point on a slab in our DFT code, with a search for lower electronic states, 2 runs (112 to 131 atoms): 49 to 80 s each on 16 vCPUs (AMD EPYC).", "RPBE single point on a slab in our DFT code, with a search for lower electronic states, 2 runs (112 to 131 atoms): 39 to 52 s each on 16 vCPUs (AMD EPYC).", "searches for saddles and their ends with a learned potential, and not DFT (131 atoms): 12 s on one shared H100.", "rev-vdW-DF2 force constants of an adsorbate by finite differences in our DFT code, 4 runs (131 atoms): 643 to 1,188 s each on 16 vCPUs (AMD EPYC, Intel Xeon)."]}